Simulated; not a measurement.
{"step": "CH3CH2CH2C* → CH3CH2CHC* + H*", "face": "CsCl-type RuSi(110)", "about": "Part of a network of reactions for the thermal atomic layer deposition of RuSi on itself. The slab was cut from the crystal at rev-vdW-DF2's lattice (a = 2.931 Å), and is 6.3 Å thick, with its lowest 50% of atoms held and Ru and Si outermost. In rev-vdW-DF2 it had the lowest surface energy of 8 endings of 5 low-index faces that aren't polar, each in its smallest cell, at chemical potentials midway between those of the film's equilibria with its two neighbouring solids. In rev-vdW-DF2's tests of this slab with Cl, CO and an adatom, a finer k-mesh than the energies' moved an energy of adsorption by up to 0.03 eV (1.5%), a wider cell (where the site was the same) by 0.02 eV (1.1%), and more held layers by 0.04 eV (2.2%), where the percentages are of those energies' mean size. The film is taken to be this form of the crystal, though it may grow in another, or be amorphous.", "method": "Plane-wave PAW DFT in our DFT code. rev-vdW-DF2 made the structures and vibrations, from starts that learned potentials proposed, and r²SCAN+rVV10, optB88-vdW and RPBE are single points on those structures. optB88-vdW is close kin to rev-vdW-DF2, so their agreement shows little, and RPBE has no dispersion, so it binds large fragments too weakly. A star marks what is adsorbed. Each fragment is alone in its cell on a clean face, where a film that grows is crowded and rough. Energies are electronic, with no zero-point energy unless they say so. The slab is Ru32Si32, with its lowest 32 atoms held, in a cell of 0.97 nm² by 25 Å, with a dipole correction. Its k-mesh is 2×2 shifted for structures and 3×3 for energies, which are extrapolated from a Gaussian smearing of 0.2 eV. Each energy had a search for lower electronic states. rev-vdW-DF2's also tested for a magnet, and the other methods have spin only where it found one. Wavenumbers are with the slab held still, so by the reduced mass the stretch of a bond to one of its atoms is too low, by up to about half where that atom is much the lighter. Reactants and products are each at their lowest found, and apart, from runs that aren't among those timed here. Atoms count as bonded within 1.22 times the sum of their covalent radii plus 0.1 Å, and hollows of different stacking aren't told apart.", "search": "The learned potential PET-MAD began 18 scans and 40 guesses with the bonds half made, and refined the lowest, which it also tried at 24 other places. Another learned potential climbed from 32 copies of the lowest tops. DFT tried 3 of the lowest paths, and a lower one may exist. Moves between sites and conformers are taken to be faster than the step. One calculator jumped between all these structures, which is the likely cause of any warning on its trajectory's energy.", "known_errors": ["Against 15 barriers of small molecules on Ru, Rh, Ir and NiAl, derived from measurements (three are those of functionals that match molecular beams, one of them RPBE), the mean absolute error was 0.41 eV (46% of the mean size) in rev-vdW-DF2, 0.50 (55%) in r²SCAN+rVV10, 0.35 (39%) in optB88-vdW and 0.16 (18%) in RPBE. On average rev-vdW-DF2 put the 7 from the gas 0.56 eV (77%) too low, the 5 splittings on the surface 0.29 eV (31%) too low and the 3 recombinations 0.28 eV (22%) too high. In rev-vdW-DF2, 29 differences between them of over 0.2 eV (0.87 on average) were 58% off, and 86% had the right sign. So rev-vdW-DF2 missed our pass mark (0.2 eV and 25%, with differences under 50% off and 85% right in sign). RPBE met it. Trends between faces are barely tested. No measured case had a halogen, a precursor or a large ligand, or was on Mo or a silicide.", "A random 162 steps were searched again on PET-MAD alone, about three times as hard and from another seed. In rev-vdW-DF2 its top was over 0.1 eV lower (about 14% of a typical barrier) in 24, and that much higher in 11. Only 10 of the lower ones were converged saddles that lead to the products, and those were at most 0.5 eV lower.", "As a test of the program alone, VASP made r²SCAN+rVV10 single points on the same structures for 1099 steps of smaller fragments without spin. Its barriers differed from our DFT code's by a mean 0.004 eV (0.6% of their mean size), and by at most 0.03."], "outcome": "The top is a saddle that was converged on DFT's forces, with a negative curvature along its mode. DFT relaxations from its two sides gave the structures before and after it. Those could stop at 0.05 eV/Å, so either may be a shelf and no true minimum.", "top_above_the_reactants_eV": {"rev-vdW-DF2": 0.32, "r²SCAN+rVV10": 0.28, "optB88-vdW": 0.4, "RPBE": 0.53, "range": "0.25 eV, 65% of their mean size (0.12 eV without RPBE)"}, "reaction_energy_eV": {"rev-vdW-DF2": -0.09, "r²SCAN+rVV10": -0.13, "optB88-vdW": -0.04, "RPBE": 0.17, "range": "0.30 eV, 279% of their mean size (0.09 eV without RPBE)", "signs": "differ, but only by RPBE's"}, "rates": {"about": "By transition-state theory, at kT/h over the highest in free energy of the top and the two sides, with no tunnelling, diffusion or count of equivalent paths. Where two fragments meet, a constant is per site, and is to be multiplied by both coverages. The adsorbate's atoms vibrate harmonically on a rigid slab, with imaginary modes and those under 50 cm⁻¹ raised to that, which understates the entropy of what is loosely bound.", "°C": [200, 300, 400], "forward": {"rev-vdW-DF2_zero_point_change_to_the_top_eV": -0.14, "rev-vdW-DF2_prefactor_over_the_top_at_300_°C_per_s": "2.4e+12", "log10_rate_constant_per_s": {"rev-vdW-DF2": [10.4, 10.8, 11.1], "r²SCAN+rVV10": [10.9, 11.2, 11.4], "optB88-vdW": [9.6, 10.1, 10.5], "RPBE": [8.2, 9.0, 9.5], "range": [2.7, 2.2, 1.9], "range_without_RPBE": [1.3, 1.1, 0.9]}}, "backward": {"rev-vdW-DF2_zero_point_change_to_the_top_eV": 0.0, "rev-vdW-DF2_prefactor_over_the_top_at_300_°C_per_s": "6.1e+12", "log10_rate_constant_per_s": {"rev-vdW-DF2": [8.4, 9.2, 9.7], "r²SCAN+rVV10": [8.4, 9.2, 9.7], "optB88-vdW": [8.0, 8.9, 9.5], "RPBE": [9.0, 9.6, 10.1], "range": [1.0, 0.7, 0.6], "range_without_RPBE": [0.4, 0.3, 0.2]}}}, "in_rev-vdW-DF2": {"apart": {"CH3CH2CH2C*": "C to 2 Ru and 1 Si", "CH3CH2CHC*": "C to 2 Ru and 1 Si; C to 1 Ru", "H*": "H to 1 Ru"}, "along_the_path": {"before": {"eV_against_the_top_on_the_structures_mesh": -0.25, "parting_C2–H3_Å": 1.2, "bonded": "C to 2 Ru and 1 Si; C to 1 Ru; H to 1 Ru"}, "top": {"eV_against_the_top_on_the_structures_mesh": 0.0, "parting_C2–H3_Å": 1.83, "bonded": "C to 2 Ru and 1 Si; C to 1 Ru; H to 1 Ru"}, "after": {"eV_against_the_top_on_the_structures_mesh": -0.03, "parting_C2–H3_Å": 2.26, "bonded": "C to 2 Ru and 1 Si; C to 1 Ru; H to 1 Ru"}}, "at_the_top": {"bonds_to_the_slab_Å": {"C1–Si(s)": [1.83], "C1–Ru(s)": [2.06, 2.16], "C2–Ru(s)": [2.38], "H3–Ru(s)": [1.64]}, "own_bonds_Å": {"C1–C2": 1.41, "C2–C5": 1.51, "C5–C8": 1.52}, "bader_charge_e": -1.0, "bader_charges_e": {"C1": -1.02, "C2": -0.04, "C5": 0.06, "C8": 0.03}, "work_function_eV": {"clean": 5.14, "with_it": 4.46}, "d_band_centre_of_the_bonded_atoms_when_clean_eV": -1.33, "largest_move_of_a_slab_atom_Å": 0.31, "wavenumbers_cm-1": "440i 65 76 133 229 233 264 363 437 462 517 686 763 870 933 1018 1054 1095 1224 1238 1286 1365 1387 1411 1444 1447 1878 2904 2935 2952 2973 2995 3017", "structure_Å": "C1 0.00 0.00 1.09; C2 0.10 0.88 2.19; H3 -0.05 2.57 1.51; H4 1.11 1.03 2.61; C5 -1.02 1.10 3.17; H6 -1.99 0.99 2.66; H7 -0.96 0.25 3.88; C8 -0.95 2.42 3.93; H9 0.03 2.55 4.41; H10 -1.12 3.27 3.25; H11 -1.72 2.46 4.72; Si(s) 1.29 -0.76 0.03; Ru(s) -1.60 -0.50 -0.11; Ru(s) 0.07 1.88 0.03"}}, "run_times": ["a search for a fragment's poses with the learned potential PET-MAD (75 atoms): 318 s on 16 vCPUs (AMD EPYC).", "a search for a step's saddles with the learned potential PET-MAD (75 atoms): 285 s on 16 vCPUs (AMD EPYC).", "rev-vdW-DF2 search for a saddle and its ends in our DFT code, with the learned potential PET-MAD choosing the steps (75 atoms): 863 s on 16 vCPUs (AMD EPYC).", "rev-vdW-DF2 relaxation of a slab in our DFT code (64 atoms): 22 s on 16 vCPUs (AMD EPYC).", "rev-vdW-DF2 single point on a slab in our DFT code, with a search for lower electronic states, 3 runs (64 to 75 atoms): 13 to 195 s each on 16 vCPUs (AMD EPYC).", "r²SCAN+rVV10 single point on a slab in our DFT code, with a search for lower electronic states, 2 runs (64 to 75 atoms): 79 to 92 s each on 16 vCPUs (AMD EPYC).", "optB88-vdW single point on a slab in our DFT code, with a search for lower electronic states, 2 runs (64 to 75 atoms): 22 to 35 s each on 16 vCPUs (AMD EPYC, Intel Xeon).", "RPBE single point on a slab in our DFT code, with a search for lower electronic states, 2 runs (64 to 75 atoms): 19 to 65 s each on 16 vCPUs (AMD EPYC, Intel Xeon).", "searches for saddles and their ends with a learned potential, and not DFT (75 atoms): 8 s on one shared H100.", "rev-vdW-DF2 force constants of an adsorbate by finite differences in our DFT code, 2 runs (75 atoms): 424 to 497 s each on 16 vCPUs (Intel Xeon)."]}